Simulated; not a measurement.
{"formula": "Tb6Er2YSc3", "space_group": "C2/m", "property": "pair of antisites", "of": {"defect": "two of Er, Sc, Tb and Y on each other's sites", "charge": 0}, "method": {"name": "r²SCAN supercell, relaxed in a fixed cell", "program": "our DFT code", "known_error": "It wasn't checked against measurement; in our tests larger cells changed it by up to 0.52 eV, and may change it by more where the two atoms aren't neighbours or leave their sites."}, "notes": ["An element's sites are numbered in the order in which the structure lists them.", "The remaining notes are on the crystal's structure and ground state.", "Tb and Er are calculated as trivalent, with their 4f electrons held in the core, so those moments and levels are left out. Their PAW files are pslibrary's, regenerated with an added f projector that was set by agreement with VASP."], "caution": "Some of these results are doubtful; see the notes after them.", "structure": {"cell": {"a": 6.079, "b": 10.52, "c": 11.572, "beta": 100.04}, "sites": [["Tb", "4i", 0.2485, 0, 0.7412], ["Tb", "8j", 0.2466, 0.3327, 0.7413], ["Er", "4g", 0, 0.3333, 0], ["Y", "2a", 0, 0, 0], ["Sc", "2d", 0, 0.5, 0.5], ["Sc", "4h", 0, 0.1667, 0.5]], "relaxed_in": "r²SCAN", "starting_structure": "a calculated one from the Alexandria database"}, "values": {"energy_to_exchange_two_nearby_atoms_eV": null}, "ground_state": {"method": "r²SCAN", "program": "our DFT code", "energy_above_hull_meV_per_atom": 77, "magnetic_order_without_4f_moments": "ferrimagnetic", "kind_of_order_is_decided_in_this_method": false}, "notes_on_the_results": {"notes": ["Those differ slightly, which adds to the error of any difference between the runs, and can by itself fail a check.", "Another defect let the crystal relax to a form that is 16 meV per atom lower, so the crystal is unstable at 0 K, and these numbers are for the undistorted form.", "Its energy isn't settled. The supercell's run with both atoms back on their own sites didn't finish, so it isn't known how much the crystal itself gains by distorting. It changes the moments of atoms over 6.0 Å away by up to 0.5 μB, so the supercell has left the crystal's magnetic state. In a supercell of 48 atoms that repeats every 12.1 Å, the calculation gave −0.82 eV for the exchange of Sc1–Tb2 (3.42 Å). The cell's net moment changed by −2.64 μB. A lone swap's energy in this crystal may be very different, so nothing here counts as a value. A learned potential (PET-OMat) gave DFT its first guess.", "The remaining notes are on the crystal's structure and ground state.", "The magnetic order is undecided, since the lowest states are too close to rank with confidence. DFT often gives a metal weak moments, outside its 4f shells, that the real one lacks, so this one's may not be real."]}, "run_times": {"this_property": ["The learned potential PET-OMat, relaxations of a supercell with an antisite pair (48 atoms, 13 defect positions): 27 s on 16 vCPUs (AMD EPYC).", "Our DFT code, r²SCAN relaxation in a fixed cell, 25 runs (48 atoms, 18 k-points, spin-polarised): from 4.7 min (4 steps) to 74 min (7 steps) on 16 vCPUs, summing to 11 h.", "Our DFT code, r²SCAN single point (48 atoms, 18 k-points, spin-polarised): 17 min on 16 vCPUs (Intel Xeon).", "Our DFT code, r²SCAN single point, 2 runs (48 atoms, 18 k-points, spin-polarised): 41 to 72 min each on 32 vCPUs (Intel Xeon).", "Our DFT code, r²SCAN single point, with its SCF unconverged, 2 runs (48 atoms, 18 k-points, spin-polarised): 15 to 39 min each on 16 vCPUs (Intel Xeon).", "Our DFT code, r²SCAN single point, with its SCF unconverged, 2 runs (48 atoms, 5×5×5 k-mesh, spin-polarised): 3.9 to 5.4 h each on 32 vCPUs (Intel Xeon).", "Our DFT code, r²SCAN single point, 31 runs (spin-polarised): from 1.9 min (12 atoms, 72 k-points) to 89 min (48 atoms, 5×5×5 k-mesh) on 16 vCPUs, summing to 10 h.", "Our DFT code, r²SCAN single point, 8 runs (48 atoms, 5×5×5 k-mesh, spin-polarised): 48 to 85 min each on 32 vCPUs (Intel Xeon), summing to 7.7 h.", "Our DFT code, r²SCAN relaxation in a fixed cell (48 atoms, 18 k-points, spin-polarised, 3 steps): 2.8 h on 16 vCPUs (Intel Xeon).", "Our DFT code, r²SCAN single point, out of memory (48 atoms, 5×5×5 k-mesh, spin-polarised): 3 s on 32 vCPUs (Intel Xeon).", "Together these used 1014 vCPU-hours.", "Its runs, timed or not, include those on the perfect crystal."]}}